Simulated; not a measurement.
{"formula": "Ir", "space_group": "Fm-3m", "property": "dilute substitutional solute", "of": {"solute": "As"}, "method": {"name": "r²SCAN supercell, relaxed in a fixed cell and corrected for its strain", "program": "dft", "known_error": "In pure non-magnetic metals, plain r²SCAN missed 22 measured heats of solution by 0.13 eV on average and up to 0.5, 32 changes of volume by 0.6 Å³ and up to 3.8, with transition metals' the worst, and 18 bindings with a vacancy by 0.07 eV and up to 0.2, and all three heats at saturation were 0.3 to 0.7 eV too high."}, "notes": ["One atom of As took the place of one of Ir in a supercell of 48 atoms that repeats every 9.4 Å, and the atoms were relaxed in the fixed cell.", "No site between the atoms was calculated. Each relaxation kept its starting symmetry, so a lower form with less would have been missed. Zero-point motion and the entropy of vibrations are left out.", "The values leave out spin–orbit coupling."], "caution": "The crystal's structure or ground state is in some doubt; see the notes after the results.", "structure": {"cell": {"a": 3.844}, "sites": [["Ir", "4a", 0, 0, 0]], "relaxed_in": "r²SCAN", "starting_structure": "a measured one from the Crystallography Open Database"}, "values": {"replaces": "Ir", "heat_of_solution_from_its_element_eV": 1.5, "heat_of_solution_at_saturation_eV": 2.34, "change_of_volume_Å3_per_solute_atom": 1.3, "strongest_binding_with_a_neighbouring_vacancy_eV": 0.48}, "ground_state": {"method": "r²SCAN", "program": "dft", "energy_above_hull_meV_per_atom": 0, "magnetic_order": "none"}, "notes_on_the_results": {"notes": ["Its heat of solution is 1.50 eV, counted from black As (space group Cmce, not its usual form). At saturation the heat is 2.34 eV, with a chemical potential, counted from the element at 0 K, of −0.83 eV for As, in equilibrium with solid IrAs₂ from the Materials Project. The higher that is, the less dissolves.", "Relaxing moves the nearest atoms: 12 Ir by 0.01 Å outwards on average. By the cell's stress and the host's bulk modulus, each atom of As would swell the crystal by 1.3 Å³, or 9% of a mean atom's volume. No moment was put on the solute.", "Its binding energy with a vacancy of Ir at 2.72 Å is 0.48 eV, so they attract. There the As moves 0.50 Å towards the empty site, which is 18% of the way. That is counted from the solute and the vacancy in cells of their own, with every cell corrected for its strain.", "The remaining notes are on the crystal's structure and ground state.", "Learned potentials relaxed some other structures of this formula and put them higher, and DFT didn't calculate them, so one may still be lower."]}, "run_times": {"this_property": ["Choice of a supercell: 4 s on 16 vCPUs (AMD EPYC).", "r²SCAN single point, 3 runs (1 atom, 10,368 k-points): 27 to 28 s each on 4 vCPUs (AMD EPYC), summing to 82 s.", "r²SCAN single point, 6 runs: from 46 s (48 atoms, 3×3×3 k-mesh, spin-polarised) to 4.3 min (47 atoms, 6×6×6 k-mesh) on 16 vCPUs (AMD EPYC), summing to 15 min.", "r²SCAN relaxation in a fixed cell, 6 runs (3×3×3 k-mesh): from 30 s (47 atoms, 5 steps) to 1.9 min (47 atoms, 7 steps) on 16 vCPUs (AMD EPYC), summing to 5.7 min.", "Together these used 5.7 vCPU-hours.", "Its runs, timed or not, include those on the perfect crystal, but not any shared ones behind its elements' energies and its competing phases."]}}